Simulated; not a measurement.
{"formula": "NbFeP", "space_group": "Pnma", "property": "optical response and colour of a metal", "method": {"name": "r²SCAN", "program": "dft", "known_error": "In our tests on 21 metals, its reflectance near 633 nm missed the measured one by 4 percentage points in the median, but by 19 to 28 in copper, TiN and AuAl₂, and in an earlier test by 38 in VN."}, "notes": ["The spectrum is that of independent particles, without local fields or spin–orbit coupling. The free electrons' damping isn't calculated, but taken as 0.1 eV. The transitions between bands are smeared by 0.1 eV, and their lifetimes, which would smooth peaks and dips, are left out.", "A reflectance is a flat surface's at normal incidence, and the colour is that of its mirror reflection in daylight. They and ε are means over polarisations. The film is free-standing and has that mean ε, and the sunlight is AM1.5G. The sphere is far smaller than the wavelength, and a value for a range is a mean over photon energy.", "The lowest plasmon is taken as the first energy at which ε₁ rises through zero with an ε₂ under 2, or under 5 if that zero is sharp. The strongest peak of energy loss can lie far higher. Over 8 eV ε₁ often grazes zero, so the plasmon can be many eV wide, and another zero could have counted. Its energy hasn't been tested against measurement."], "values": {"unscreened_plasma_energy_of_free_electrons_eV": 1.82, "least_unscreened_plasma_energy_over_polarisations_eV": 1.56, "polarisation_of_plasmon_and_onset": "along b", "lowest_plasmon_eV": 23.16, "interband_onset_eV": null, "reflectance_percent": {"450 nm": 52, "550 nm": 56, "633 nm": 58, "650 nm": 58}, "permittivity_at_633_nm": {"ε1": 6.9, "ε2": 31}, "interband_ε2": {"0.5 eV": 34, "0.75 eV": 26, "1 eV": 36, "1.25 eV": 40, "1.5 eV": 40, "2 eV": 31, "3 eV": 19, "5 eV": 11}, "colour_CIELAB": {"L*": 80, "a*": 0, "b*": 4, "C*": 4}, "sunlight_absorbed_by_an_opaque_piece_percent": 42, "daylight_through_a_10_nm_film_percent": 16, "width_of_hyperbolic_range_eV": 0.0, "absorption_of_a_small_sphere_in_water_um2_per_um3": {"400 to 700 nm": 10, "700 to 1350 nm": 2.8}, "mean_interband_ε2_from_800_to_2500_nm": 35}, "structure": {"cell": {"a": 6.12, "b": 3.577, "c": 6.892}, "sites": [["Nb", "4c", 0.0201, 0.25, 0.1774], ["Fe", "4c", 0.1407, 0.25, 0.5628], ["P", "4c", 0.2792, 0.25, 0.8828]], "relaxed_in": "r²SCAN", "starting_structure": "a calculated one from the Materials Project"}, "ground_state": {"method": "r²SCAN", "program": "dft", "energy_above_hull_meV_per_atom": 0, "magnetic_order": "none"}, "notes_on_the_results": {"notes": ["The free electrons' plasma energy is 1.82 eV (1.6 along a, 2.0 along b and 1.8 along c). The plasmon is given for light polarised along b, where the crystal conducts best. That polarisation's ε₁ first rises through zero at 0.22 eV, but with an ε₂ of 79 that is too damped to count as a plasmon. The lowest zero that is sharp, or has little loss, is the plasmon at 23.16 eV.", "Up to 8 eV, the mean ε₂ of the transitions between bands has a local peak of 44 at 1.4 eV. For light polarised along b, the ε₂ of the transitions between bands is already over 1 at 0.3 eV, the lowest energy that is looked at, so no onset is given. A clear window, in which it stays under 1 just above the plasmon, is looked for only where the plasmon lies under 5 eV.", "At 633 nm, by axis, ε is 10 + 28i along a, −1.9 + 30i along b and 13 + 37i along c. Depending on the polarisation, it reflects 55% along a, 61% along b and 59% along c, a contrast of 6 points.", "The absorption of a small sphere of it in water has no strong, clear peak between 0.5 and 5 eV, but rises to 43 μm² per μm³ by 5 eV. The sphere's plasmon needs ε₁ near −3.5 and a small ε₂.", "From 2.42 eV to 4.31 eV, ε₁ is negative for one polarisation and positive for another, and that is the widest of several such stretches. But to count as hyperbolic it has to be larger in size than ε₂ in both, and no such range is 0.05 eV wide. Within that stretch it comes nearest at 4.11 eV, where ε is −0.40 + 14i along a, 3.5 + 12i along b and −2.6 + 8.8i along c."]}, "run_times": {"this_property": ["r²SCAN single point with independent-particle optics (12 atoms, 400 k-points, 89 empty bands): 13 min on 4 vCPUs (AMD EPYC)."]}}